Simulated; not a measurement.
{"formula": "Y3Pd2Ag", "space_group": "P4/mmm", "property": "plasma frequency and Fermi velocity", "method": {"name": "r²SCAN", "program": "The DFT code and BoltzTraP2 26.3.1", "known_error": "In our tests on 28 metals, its plasma frequencies missed the measured ones by 13% in the median and were mostly too high, most of all in the magnets Fe and FeSn, at 1.7 and 2.6 times the measured."}, "notes": ["BoltzTraP2 interpolated the bands from 2464 irreducible k-points. The sums over the Fermi surface are at 300 K, without spin–orbit coupling. The plasma frequency is Drude's, unscreened. All electrons are taken to have one mean free path λ, which isn't calculated. Correlations that make electrons heavier are left out."], "values": {"plasma_frequency_eV": 5.27, "rms_fermi_velocity_1e5_m_per_s": 6.17, "resistivity_times_mean_free_path_1e-16_ohm_m2": 11.3, "lowest_plasma_frequency_eV": 4.59, "highest_plasma_frequency_eV": 5.58, "resistivity_times_mean_free_path_along_best_axis_1e-16_ohm_m2": 10.3, "resistivity_times_mean_free_path_along_worst_axis_1e-16_ohm_m2": 14.1}, "structure": {"cell": {"a": 3.53, "c": 10.693}, "sites": [["Y", "1a", 0, 0, 0], ["Y", "2g", 0, 0, 0.3227], ["Pd", "2h", 0.5, 0.5, 0.1629], ["Ag", "1d", 0.5, 0.5, 0.5]], "relaxed_in": "r²SCAN", "starting_structure": "a calculated one from the Alexandria database"}, "ground_state": {"method": "r²SCAN", "program": "dft", "energy_above_hull_meV_per_atom": 24, "magnetic_order": "none"}, "notes_on_the_results": {"notes": ["The plasma frequency is 5.58 eV in the ab plane and 4.59 along c, with a root mean square of 5.27. On their own k-mesh, these sums have 0.62 states per eV and atom at the Fermi level.", "The resistivity times λ is 10.3 × 10⁻¹⁶ Ω m² in the ab plane and 14.1 along c, with a harmonic mean of 11.3."]}, "run_times": {"this_property": ["r²SCAN single point with band energies, 2 runs (6 atoms, 324 k-points): 13 s (bands at 72 k-points) and 13 s (bands at 162 k-points) on 4 vCPUs (AMD EPYC).", "r²SCAN single point with band energies, 8 runs (6 atoms, 324 k-points): from 5 s (bands at 371 k-points) to 15 s (bands at 1,232 k-points) on 16 vCPUs (AMD EPYC), summing to 78 s.", "BoltzTraP2, band interpolation and Boltzmann transport, 5 runs (6 atoms, 6 bands): from 10 s (72 irreducible k-points) to 62 s (2,464 irreducible k-points) on 4 vCPUs (AMD EPYC), summing to 1.8 min.", "Together these used 30 vCPU-minutes."]}}